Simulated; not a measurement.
{"formula": "KPO3NH3", "space_group": "P2_1/c", "property": "relaxed structure and formation energy", "method": {"name": "r²SCAN", "program": "dft", "known_error": "On oxides and halides in our tests, it missed measured formation enthalpies by 0.07 eV per atom and volumes by 1% on average. Its competing phases and elements may have used one too. Put on one zero, their energies agreed within 0.13 meV per atom in nine of ten, but about one magnetic run in fifty ended in another state."}, "notes": ["A learned potential took the relaxation's first steps, and DFT finished it. No distortion of lower symmetry was looked for, except any that an order of spins or orbitals brings, so the crystal may be unstable against one.", "The hull is built from a list of measured and predicted phases of these elements, in the same method. Most of those were relaxed by a learned potential and then loosely by DFT, which in a few left the potential's cell as it was.", "The formation energy leaves out zero-point energy, which matters with so much hydrogen, and in our tests those of compounds rich in N–H bonds lay 0.06 to 0.19 eV per atom below their measured enthalpies.", "A label such as O1 counts that element's sites, in the structure's order.", "The relaxed crystal is itself among the listed phases, one from the Materials Project.", "The gap in r²SCAN is typically 20 to 30% too narrow, by our tests."], "caution": "Some of these results are doubtful; see the notes after them.", "values": {"formation_energy_eV_per_atom": -1.542, "energy_above_hull_meV_per_atom": 0, "cohesive_energy_eV_per_atom": 4.27, "band_gap_eV": 5.39, "gap_is_direct": false, "least_direct_gap_eV": 5.43, "density_g_per_cm3": 2.08, "volume_Å3_per_atom": 11.97, "magnetic_order": "none", "dimensions_of_bonding": 3, "is_polar": false, "nearest_neighbours_Å": {"N–H": 1.04, "P–O": 1.51, "K–O": 2.69}, "neighbours": {"K": "6 O at 2.69 to 2.80 Å [KO₆ octahedron, angles 78 to 117°]", "P": "3 O at 1.51 Å and 1 N at 1.80 Å", "O1, O2 and O3": "1 P at 1.51 Å and 2 K at 2.69 to 2.80 Å", "N": "3 H at 1.04 Å and 1 P at 1.80 Å", "H1, H2 and H3": "1 N at 1.04 Å, facing 1 O at 1.76 to 1.79 Å (N–H···O 173°)"}, "shortest_distances_of_other_pairs_Å": {"K–K": 3.54}, "lowest_mixture_of_other_formulas": [{"formula": "(NH4)4P2O7", "space_group": "C2/c", "share_of_atoms": 0.537, "formation_energy_eV_per_atom": -1.06, "structure_is_from": "the Materials Project"}, {"formula": "K4P2O7", "space_group": "C2", "share_of_atoms": 0.241, "formation_energy_eV_per_atom": -2.448, "structure_is_by_analogy": true}, {"formula": "KPO2NH", "space_group": "R-3", "share_of_atoms": 0.222, "formation_energy_eV_per_atom": -1.688, "structure_is_from": "the Materials Project"}], "energy_above_that_mixture_meV_per_atom": -8}, "structure": {"cell": {"a": 6.118, "b": 6.878, "c": 11.872, "beta": 120.42}, "sites": [["K", "4e", 0.0386, 0.0114, 0.2901], ["P", "4e", 0.34, 0.6588, 0.5889], ["O", "4e", 0.1406, 0.7041, 0.4491], ["O", "4e", 0.2698, 0.7155, 0.6896], ["O", "4e", 0.3908, 0.205, 0.8752], ["N", "4e", 0.3354, 0.103, 0.0901], ["H", "4e", 0.1613, 0.1514, 0.0755], ["H", "4e", 0.3566, 0.1525, 0.0133], ["H", "4e", 0.4798, 0.1638, 0.1763]], "relaxed_in": "r²SCAN", "before_relaxation": {"source": "a calculated one from the Materials Project", "space_group": "P2_1/c", "cell": {"a": 6.164, "b": 6.924, "c": 11.982, "beta": 120.43}, "sites": [["K", "4e", 0.0425, 0.0119, 0.2912], ["P", "4e", 0.3382, 0.6598, 0.5886], ["O", "4e", 0.1338, 0.7031, 0.4496], ["O", "4e", 0.2709, 0.7153, 0.6905], ["O", "4e", 0.3936, 0.2116, 0.8774], ["N", "4e", 0.3433, 0.1027, 0.0907], ["H", "4e", 0.1705, 0.1504, 0.0782], ["H", "4e", 0.3617, 0.1525, 0.0125], ["H", "4e", 0.4901, 0.1642, 0.1765]]}}, "notes_on_the_results": {"notes": ["The formation energy is relative to bcc K, black P (measured enthalpies usually start from red P or else from white P, which lies higher), O₂ molecules, N₂ molecules and H₂ molecules.", "Learned potentials relaxed some other structures of this formula and put them higher, and DFT didn't calculate them, so one may still be lower.", "No moments survive from a start with parallel spins.", "The band gap is indirect, from the zone-boundary point k = (0.5, 0, 0) to Γ. The least direct gap lies at Γ. Here k is in the reciprocal axes of the conventional cell."]}, "run_times": {"relaxation_and_ground_state": ["The learned potential PET-MAD, first guess at the structure, which DFT may not use (36 atoms): 17 s on 4 vCPUs (AMD EPYC).", "r²SCAN single point, 2 runs (36 atoms): 11 s (24 k-points, spin-polarised) and 13 s (90 k-points) on 16 vCPUs (AMD EPYC).", "r²SCAN relaxation (36 atoms, 24 k-points, 6 steps): 13 s on 16 vCPUs (AMD EPYC).", "r²SCAN single point with band energies, 2 runs (36 atoms, 24 k-points): 8 s (bands at 19 k-points) and 43 s (bands at 74 k-points) on 16 vCPUs.", "Together these used 25 vCPU-minutes."]}}